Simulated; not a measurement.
{"formula": "Ba4Au2Zn", "space_group": "Cm", "property": "relaxed structure and formation energy", "method": {"name": "r²SCAN", "program": "dft", "known_error": "On alloys and other crystals with few anions or none in our tests, it missed measured formation enthalpies by 0.05 eV per atom and volumes by 1.5% on average. Its competing phases and elements may have used any of our builds. Put on one zero, their energies agreed within 0.13 meV per atom in nine of ten, but about one magnetic run in fifty ended in another state."}, "notes": ["A learned potential took the relaxation's first steps, and DFT finished it. No distortion of lower symmetry was looked for, except any that an order of spins or orbitals brings, so the crystal may be unstable against one.", "The values with spin–orbit coupling rest on a further run, with no atom moved and the spins started along c. All the others leave it out.", "The hull is built from a list of measured and predicted phases of these elements, in the same method. Most of those were relaxed by a learned potential and then loosely by DFT, which in a few left the potential's cell as it was.", "In our tests the cohesive energies of 22 transition metals missed by 0.4 eV per atom on average, and a compound carries its elements' errors in proportion.", "The states at the Fermi level are averaged over about 0.1 eV.", "A label such as Ba1 counts that element's sites, in the structure's order.", "The formation energy is relative to bcc Ba, fcc Au and hcp Zn.", "Our list of phases has no other structure of this formula, so none was compared."], "caution": "Some of these results are doubtful; see the notes after them.", "structure": {"cell": {"a": 12.884, "b": 10.273, "c": 8.804, "beta": 109.56}, "sites": [["Ba", "2a", 0, 0, 0], ["Ba", "2a", 0.004, 0, 0.506], ["Ba", "2a", 0.4948, 0, 0.9882], ["Ba", "2a", 0.5009, 0, 0.5117], ["Ba", "4b", 0.2295, 0.2428, 0.8649], ["Ba", "4b", 0.2407, 0.2446, 0.3706], ["Au", "2a", 0.2822, 0, 0.6392], ["Au", "2a", 0.2829, 0, 0.1437], ["Au", "4b", 0.4417, 0.2639, 0.7222], ["Zn", "2a", 0.783, 0, 0.1451], ["Zn", "2a", 0.797, 0, 0.6487]], "relaxed_in": "r²SCAN", "before_relaxation": {"source": "a calculated one from the Alexandria database", "space_group": "Cm", "cell": {"a": 13.127, "b": 10.229, "c": 8.902, "beta": 109.52}, "sites": [["Ba", "2a", 0, 0, 0], ["Ba", "2a", 0.0029, 0, 0.5063], ["Ba", "2a", 0.493, 0, 0.9901], ["Ba", "2a", 0.498, 0, 0.5094], ["Ba", "4b", 0.2256, 0.2438, 0.8629], ["Ba", "4b", 0.2348, 0.245, 0.3679], ["Au", "2a", 0.2811, 0, 0.6396], ["Au", "2a", 0.2816, 0, 0.1428], ["Au", "4b", 0.4385, 0.2615, 0.7211], ["Zn", "2a", 0.7826, 0, 0.1451], ["Zn", "2a", 0.7942, 0, 0.6466]]}}, "values": {"formation_energy_eV_per_atom": -0.491, "energy_above_hull_meV_per_atom": 34, "cohesive_energy_eV_per_atom": 2.84, "band_gap_eV": 0.0, "states_at_fermi_level_per_eV_per_atom": 0.75, "unenhanced_sommerfeld_coefficient_mJ_per_K2_per_mol_of_atoms": 1.77, "density_g_per_cm3": 6.1, "volume_Å3_per_atom": 39.22, "magnetic_order": "ferromagnetic", "kind_of_order_is_decided_in_this_method": false, "net_moment_μB_per_formula_unit": 0.13, "formation_energy_with_spin_orbit_eV_per_atom": -0.491, "band_gap_with_spin_orbit_eV": 0.0, "states_at_fermi_level_with_spin_orbit_per_eV_per_atom": 0.77, "dimensions_of_bonding": 3, "is_polar": true, "nearest_neighbours_Å": {"Au–Zn": 2.99, "Ba–Au": 3.31, "Ba–Zn": 3.31, "Au–Au": 3.33}, "neighbours": {"Ba1": "2 Zn at 3.32 and 3.44 Å and 3 Au (2 at 3.35 and 1 at 3.43 Å)", "Ba2 and Ba6": "2 Zn at 3.31 to 3.50 Å, 3 Au at 3.31 to 3.38 Å and 2 Ba at 4.04 to 4.14 Å", "Ba3 and Ba4": "4 Au at 3.36 to 3.51 Å, 1 Zn at 3.50 to 3.60 Å and 3 Ba at 4.04 to 4.22 Å", "Ba5": "4 Au (1 at 3.38, 2 at 3.40 and 1 at 3.50 Å), 2 Zn at 3.52 and 3.53 Å and 1 Ba at 4.07 Å", "Au1": "2 Au at 3.33 Å and 7 Ba at 3.36 to 3.40 Å", "Au2": "7 Ba at 3.37 to 3.51 Å", "Au3": "1 Zn at 2.99 Å, 7 Ba at 3.31 to 3.51 Å and 1 Au at 3.33 Å", "Zn1": "7 Ba at 3.44 to 3.52 Å", "Zn2": "2 Au at 2.99 Å (108° apart) and 7 Ba at 3.31 to 3.60 Å"}, "lowest_mixture_of_other_formulas": [{"formula": "Ba3Au2", "space_group": "R-3", "share_of_atoms": 0.476, "formation_energy_eV_per_atom": -0.657, "structure_is_from": "the Materials Project"}, {"formula": "Ba2Au", "space_group": "Fd-3m", "share_of_atoms": 0.286, "formation_energy_eV_per_atom": -0.562, "structure_is_from": "Alexandria"}, {"formula": "Ba2Zn3", "space_group": "Immm", "share_of_atoms": 0.238, "formation_energy_eV_per_atom": -0.215, "structure_is_from": "Alexandria"}], "energy_above_that_mixture_meV_per_atom": 34}, "notes_on_the_results": {"notes": ["The relaxed crystal is itself among the listed phases, one from Alexandria.", "The magnetic order is undecided, since no order with opposed spins was tried. DFT often gives a metal weak moments that the real one lacks, so this one's may not be real."]}, "run_times": {"relaxation_and_ground_state": ["The learned potential PET-MAD, first guess at the structure, which DFT may not use (14 atoms): 16 s on 4 vCPUs (Intel Xeon).", "r²SCAN single point (14 atoms, 18 k-points, spin-polarised): 98 s on 4 vCPUs (AMD EPYC).", "r²SCAN single point, 3 runs (14 atoms, 72 k-points, light settings): from 12 s to 79 s (spin-polarised) on 16 vCPUs (AMD EPYC), summing to 2.0 min.", "r²SCAN relaxation, 3 runs (14 atoms): from 45 s (180 k-points, 3 steps) to 4.1 min (84 k-points, spin-polarised, 7 steps) on 16 vCPUs (AMD EPYC), summing to 6.7 min.", "r²SCAN single point with band energies (14 atoms, 180 k-points, bands at 114 k-points, spin-polarised): 3.7 min on 16 vCPUs (AMD EPYC).", "r²SCAN single point with density of states (14 atoms, 45 k-points, 360-point k-mesh for the density of states, spin-polarised): 94 s on 16 vCPUs (AMD EPYC).", "r²SCAN+SOC single point with density of states (14 atoms, 45 k-points, 360-point k-mesh for the density of states): 4.4 min on 16 vCPUs (AMD EPYC).", "Together these used 5.0 vCPU-hours."]}}